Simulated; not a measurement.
{"formula": "AgAlTeSe", "space_group": "I2_12_12_1", "property": "dielectric response", "method": {"name": "r²SCAN perturbation theory for the field, and r²SCAN+rVV10 finite displacements for the vibrations, at 0 K", "program": "dft"}, "notes": ["The indices and the reflectance, at normal incidence, hold well below the gap and above the vibrations, and the polarisability is by Clausius and Mossotti's relation. A single permittivity is a mean over directions, and the single index and the reflectance follow from the mean electronic permittivity. The principal indices are listed lowest first, and the birefringence is their spread.", "Tensors have x along a and y in the plane of a and b, and a Born tensor is that of the atom at its site's listed position, with a row for each direction of the field.", "The listed frequencies are harmonic, at Γ and transverse, with each degenerate set given once. Stability away from Γ wasn't calculated.", "The static permittivity is for a cell that keeps its shape, so it leaves out any part from a piezoelectric strain.", "The values leave out spin–orbit coupling.", "The remaining notes are on the crystal's structure and ground state.", "r²SCAN+rVV10 puts Cu's and Ag's filled d levels too high, so such a compound's gap is typically 0.6 to 1.1 eV too narrow, and can close.", "With spin–orbit coupling a gap in r²SCAN+rVV10 is usually too narrow, so it needn't be nearer the real one than the gap without."], "values": {"static_permittivity": 9.05, "electronic_permittivity": 6.89, "ionic_permittivity": 2.16, "refractive_index": 2.62, "principal_refractive_indices": [2.592, 2.628, 2.652], "birefringence": 0.06, "reflectance_below_the_gap": 0.201, "electronic_polarisability_Å3_per_formula_unit": 17.2, "static_permittivity_tensor": [[9.2, 0, 0], [0, 9.14, 0], [0, 0, 8.8]], "electronic_permittivity_tensor": [[6.91, 0, 0], [0, 7.03, 0], [0, 0, 6.72]], "born_charges_e": [{"site": "Ag", "mean": 1.12, "tensor": [[1.17, -0.18, 0], [-0.07, 1.23, 0], [0, 0, 0.95]]}, {"site": "Al", "mean": 2.52, "tensor": [[2.5, -0.16, 0], [0.15, 2.47, 0], [0, 0, 2.59]]}, {"site": "Te", "mean": -1.6, "tensor": [[-1.38, 0, 0], [0, -1.73, -0.61], [0, -0.52, -1.68]]}, {"site": "Se", "mean": -2.04, "tensor": [[-2.29, 0, -0.74], [0, -1.97, 0], [-0.65, 0, -1.85]]}], "infrared_active_frequencies_cm-1": [20, 26, 58, 78, 88, 127, 134, 135, 140, 142, 145, 183, 309, 312, 324, 336, 351], "permittivity_that_each_adds": [0.02, 0.05, 0.01, 0.08, 0.16, 0.08, 0.03, 0.12, 0.07, 0.18, 0.07, 0.01, 0.24, 0.47, 0.01, 0.41, 0.17], "other_optical_frequencies_cm-1": [55, 136, 166, 336], "highest_polar_longitudinal_frequency_cm-1": 368}, "structure": {"cell": {"a": 6.078, "b": 6.281, "c": 11.382}, "sites": [["Ag", "4c", 0, 0.25, 0.1107], ["Al", "4c", 0, 0.25, 0.6164], ["Te", "4a", 0.7328, 0, 0.25], ["Se", "4b", 0.25, 0.9593, 0]], "relaxed_in": "r²SCAN+rVV10", "starting_structure": "a calculated one, made by putting other elements into a structure from the Materials Project or the Crystallography Open Database and relaxing it with the learned potential PET-OMat"}, "ground_state": {"method": "r²SCAN+rVV10", "program": "dft", "energy_above_hull_meV_per_atom": 27, "magnetic_order": "none"}, "notes_on_the_results": {"notes": ["Of the 2.16 that the ions add to the mean permittivity, 0.47 comes from the vibration at 312 cm⁻¹ (kinetic energy 73% Al and 20% Se), 0.41 from that at 336 cm⁻¹ (83% Al and 14% Se) and 0.24 from that at 309 cm⁻¹ (84% Al and 16% Te). The lowest vibration that adds 0.1 or more is at 88 cm⁻¹ (45% Se, 40% Ag and 16% Al), and adds 0.16. The polar vibrations' mean frequency, weighted by what each adds and taken over inverse squares, is 167 cm⁻¹. That leaves out those under 78 cm⁻¹, which together add only 0.08.", "The lowest optical vibration's kinetic energy is 62% Ag, 24% Te and 12% Se, and the highest one's 87% Al and 13% Se."], "on_the_method": {"known_error": "In our tests against measurements, in r²SCAN, electronic permittivities over 5, in transition metals' compounds, were typically 16% too high (12 crystals), and static ones under 20 in those compounds were 13% off (10, mostly measured at room temperature)."}}, "run_times": {"this_property": ["r²SCAN+rVV10 finite-difference Γ-point phonons with their ground state (8 atoms, 72 k-points): 41 s on 16 vCPUs (AMD EPYC).", "r²SCAN DFPT permittivity and Born charges with their ground state (8 atoms, 72 k-points, further k-points of its own for the field's response): 24 s on 16 vCPUs (AMD EPYC).", "Together these used 17 vCPU-minutes."]}}